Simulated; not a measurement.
{"formula": "YIrCu", "space_group": "Imma", "property": "Mössbauer parameters", "of": {"nucleus": "193Ir"}, "method": {"name": "r²SCAN", "program": "dft", "known_error": "These runs use's own PAW data, which differ from the ground state's."}, "notes": ["Spin–orbit coupling is left out, which can move the gradients at and beside Ir. In our tests it moved some heavy elements' by next to nothing, and Bi's in Bi₂Se₃ by over half."], "values": {"sites": {"Ir": {"isomer_shift_mm_per_s": 0.93, "quadrupole_splitting_mm_per_s": -5.24, "Vzz_1e21_V_per_m2": -32.6, "asymmetry": 0.5, "Vzz_axis": "at 48° to its shortest bond (to Cu)"}}}, "structure": {"cell": {"a": 4.948, "b": 5.53, "c": 7.448}, "sites": [["Y", "4e", 0, 0.25, 0.6236], ["Ir", "4a", 0, 0, 0], ["Cu", "4c", 0.25, 0.25, 0.25]], "relaxed_in": "r²SCAN", "starting_structure": "a calculated one from the Alexandria database"}, "ground_state": {"method": "r²SCAN", "program": "dft", "energy_above_hull_meV_per_atom": 3, "magnetic_order": "none"}, "notes_on_the_results": {"notes": ["The parameters are for atoms at rest. Velocities are for the γ ray of 73 keV. The splitting has the sign of eQVzz, for the ground level's tabulated quadrupole moment Q of +751 mb (Stone, IAEA, INDC(NDS)-0833, 2021).", "By Löwdin's projections in the DFT code, Ir's d orbitals hold 8.16 electrons, and dxy + dx²−y² − (dxz + dyz)/2 − dz² is +0.12, with z along the axis of Vzz. These counts move charge from anions to cations, so they compare only between sites with like neighbours, and to about 0.03 electron. A positive imbalance makes Vzz more positive, but uneven p orbitals, which aren't counted, often outweigh it.", "The isomer shift is against Ir metal, from the density at the nucleus by a straight line that is fitted to the measured shifts of 7 sites. So few sites make the known error itself unsure, and five of them are complex ions, which we calculated in salts of our own choice."]}, "run_times": {"this_property": ["r²SCAN single point with electric field gradients (6 atoms, 3,888 k-points): 2.5 min on 4 vCPUs (Intel Xeon).", "r²SCAN single point with electric field gradients on a coarser k-mesh as a check (6 atoms, 1,728 k-points): 27 s on 4 vCPUs (Intel Xeon).", "r²SCAN single point (6 atoms, 10×10×10 k-mesh): 27 s on 4 vCPUs (AMD EPYC).", "Together these used 13 vCPU-minutes."]}}